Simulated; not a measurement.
{"formula": "Mg2Au2Al3", "space_group": "C2/m", "property": "plasma frequency and Fermi velocity", "method": {"name": "r²SCAN", "program": "The DFT code and BoltzTraP2 26.3.1", "known_error": "In our tests on 28 metals, its plasma frequencies missed the measured ones by 13% in the median and were mostly too high, most of all in the magnets Fe and FeSn, at 1.7 and 2.6 times the measured."}, "notes": ["BoltzTraP2 interpolated the bands from 1214 irreducible k-points. The sums over the Fermi surface are at 300 K, without spin–orbit coupling. The plasma frequency is Drude's, unscreened. All electrons are taken to have one mean free path λ, which isn't calculated. Correlations that make electrons heavier are left out."], "structure": {"cell": {"a": 9.601, "b": 4.172, "c": 6.923, "beta": 114.05}, "sites": [["Mg", "4i", 0.3459, 0, 0.2009], ["Au", "4i", 0.3588, 0, 0.7851], ["Al", "2a", 0, 0, 0], ["Al", "4i", 0.1188, 0, 0.4435]], "relaxed_in": "r²SCAN", "starting_structure": "a calculated one from the Alexandria database"}, "values": {"plasma_frequency_eV": 6.01, "rms_fermi_velocity_1e5_m_per_s": 9.27, "resistivity_times_mean_free_path_1e-16_ohm_m2": 13.9, "lowest_plasma_frequency_eV": 5.08, "highest_plasma_frequency_eV": 6.46, "resistivity_times_mean_free_path_along_best_axis_1e-16_ohm_m2": 12.4, "resistivity_times_mean_free_path_along_worst_axis_1e-16_ohm_m2": 18.2}, "ground_state": {"method": "r²SCAN", "program": "dft", "energy_above_hull_meV_per_atom": 53, "magnetic_order": "none"}, "notes_on_the_results": {"notes": ["The plasma frequency is 6.46 eV along b, 6.38 at 11° from c and 5.08 at 11° from the normal to the bc plane, with a root mean square of 6.01. On their own k-mesh, these sums have 0.29 states per eV and atom at the Fermi level.", "The resistivity times λ is 18.2 × 10⁻¹⁶ Ω m² at 9° from the normal to the bc plane and 12.4 across that direction, with a harmonic mean of 13.9."]}, "run_times": {"this_property": ["r²SCAN single point with band energies, 5 runs (7 atoms, 400 k-points): from 7 s (bands at 164 k-points) to 12 s (bands at 466 k-points) on 16 vCPUs (AMD EPYC), summing to 48 s.", "BoltzTraP2, band interpolation and Boltzmann transport, 3 runs (7 atoms, 4 bands): from 11 s (164 irreducible k-points) to 16 s (1,214 irreducible k-points) on 4 vCPUs (AMD EPYC), summing to 40 s.", "Together these used 15 vCPU-minutes."]}}